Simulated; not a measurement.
{"formula": "RbBeRhSe3", "space_group": "Cmcm", "property": "band gap", "method": {"name": "HSE06, without phonons or spin–orbit coupling, but for the values that name the coupling", "program": "dft", "known_error": "In our tests on 13 compounds of Ru, Rh or Os without moments, to which it gave under 2.3 eV, HSE06's gap was always wider than the measured one, by 0.35 eV on average."}, "notes": ["Coordinates of k are in the reciprocal axes of the conventional cell."], "structure": {"cell": {"a": 3.803, "b": 15.066, "c": 9.747}, "sites": [["Rb", "4c", 0, 0.2531, 0.25], ["Be", "4c", 0, 0.5326, 0.25], ["Rh", "4a", 0, 0, 0], ["Se", "4c", 0, 0.9449, 0.25], ["Se", "8f", 0, 0.3945, 0.5537]], "relaxed_in": "r²SCAN", "starting_structure": "a calculated one from the Open Quantum Materials Database"}, "values": {"band_gap_eV": 1.01, "gap_type": "direct", "valence_top_at": "Γ", "conduction_bottom_at": "Γ", "least_direct_gap_eV": 1.01, "band_gap_with_spin_orbit_eV": 0.95}, "ground_state": {"method": "r²SCAN", "program": "dft", "energy_above_hull_meV_per_atom": 49, "band_gap_eV": 0.68, "magnetic_order": "none"}, "notes_on_the_results": {"notes": ["The conduction bands are as low at the zone-boundary point k = (0, 1, 0), to within 0.01 eV.", "The gap with spin–orbit coupling is HSE06's, less the 0.06 eV that the coupling takes from the gap in r²SCAN on this structure."]}, "run_times": {"this_property": ["HSE06 single point with band energies (12 atoms, 81 k-points, bands at 9 k-points): 61 s on 16 vCPUs (Intel Xeon).", "HSE06 single point (12 atoms, 81 k-points): 36 s on 16 vCPUs (Intel Xeon).", "r²SCAN+SOC single point with band energies (12 atoms, 81 k-points, with a search for the band edges over many further k-points): 17 s on 16 vCPUs (AMD EPYC).", "Together these used 30 vCPU-minutes.", "Of these, the runs added for a study of the band edges with spin–orbit coupling (methods run: r²SCAN+SOC) used 4.5 vCPU-minutes.", "A calculation may also rest on runs that weren't added for it."]}}